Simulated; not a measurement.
{"property": "migration barrier, by several methods", "host": "SiC", "host_structure": "4H", "defect": "interstitial Mg", "charge": 2, "unpaired_electrons": 0, "definition": "The highest point of the lowest path that was found on which the guest can travel without end in at least one direction, counted from the defect's lowest form (a form is a relaxed local minimum), at a fixed charge and spin. As for diffusion in equilibrium, the path needn't pass through that form, though a guest that starts there has to get out of it first. The guest may take a host atom's site while that atom stays beside it (within 3.3 Å for the lowest form, unless the path has a lower one, and about 4.7 Å on the way, or 0.3 Å more in the larger cell). It leaves out the energy to form the defect, and any trapping at others. That path is r²SCAN's, for travel within the (0 0 1) plane. Only this charge was tried. It needn't be the stable one at a given Fermi level.", "in_every_method": "The structures are r²SCAN's, in fixed supercells on the host's r²SCAN lattice, and the other methods' values are at those. A method shares the doubts of those that it builds on. There is no zero-point, thermal or spin–orbit term, and the two functionals have no added dispersion term. The values are for supercells with no spin polarisation, and a state with opposite moments on two parts of the defect can be lower. A charged cell has a uniform background, and no correction, which would nearly cancel in a barrier.", "check_against_measurements": "Only the two functionals were set against measurements of anything like this defect. The search can miss a lower form or path, which no later method would mend, and a measured barrier can include trapping or be along a harder direction.", "methods": [{"method": "r²SCAN", "program": "dft", "how": "Plane-wave PAW DFT, on the host's r²SCAN lattice, with the supercell fixed and all atoms free. Forms were relaxed from many starts and joined by climbing-image elastic bands, in r²SCAN at 420 eV, in 96 sites with one mean-value k-point. The search then went on from its low forms and hops in 400 sites with one mean-value k-point. In all it took 103 relaxations and 82 bands in r²SCAN. r²SCAN's barrier is from single points on the deciding structures, at 520 eV with 2×2×2 k-points. Those runs were made earlier, and aren't among the times below.", "known_error": "It missed 10 loosely measured barriers of interstitials, most in nitrides, by 0.43 eV on average (at worst 1.15 too low).", "barrier_eV": 2.5}, {"method": "HSE06", "program": "dft", "how": "r²SCAN's value, plus the change from r²SCAN to HSE06 in self-consistent single points, in 96 sites at 520 eV with one mean-value k-point.", "known_error": "With its own structures it did about as well as r²SCAN on those.", "barrier_eV": 2.52}, {"method": "RPA+ on r²SCAN's orbitals", "program": "dft", "how": "r²SCAN's value, plus the change from r²SCAN to exact exchange with random-phase correlation and a local short-range correction, evaluated once on r²SCAN's orbitals. That is for the whole cell of 96 sites at 500 eV, without the cores' correlation, at the one k-point (½, ½, 0).", "known_error": "It wasn't checked on this sort of defect, and was no nearer than r²SCAN to other guests' measured barriers. Another k-point moved its change by up to 0.24 eV in a test with a small gap, and by 0.03 or less in four others.", "barrier_eV": 2.72, "each_run_with_its_scf": ["10.1 minutes on 32 vCPUs, with 17 GiB", "10.6 minutes on 32 vCPUs, with 17 GiB"]}, {"method": "RPA+ on HSE06's orbitals", "program": "dft", "how": "HSE06's value, plus the change from HSE06 to exact exchange with random-phase correlation and a local short-range correction, evaluated once on HSE06's orbitals. That is for the whole cell of 96 sites at 500 eV, without the cores' correlation, at the one k-point (½, ½, 0).", "known_error": "It wasn't checked on this sort of defect, and was no nearer than r²SCAN to other guests' measured barriers. Other k-points moved its change by up to 0.05 eV in five hops in Si and Ge.", "barrier_eV": 2.71, "each_run_with_its_scf": ["12.6 minutes on 32 vCPUs, with 22 GiB", "11.6 minutes on 32 vCPUs, with 21 GiB"]}, {"method": "CCSD(T) embedded in RPA+", "program": "dft", "how": "The value in RPA+ on HSE06's orbitals, plus the change when coupled cluster with singles, doubles and perturbative triples replaces it for 64 electrons on and around 1 Mg, 5 Si and 7 C, in the same cell and at the same k-point. It keeps about 8 to 11 virtual natural orbitals for each occupied one, with an MP2 correction for more. The rest of the crystal stays in RPA+.", "known_error": "It wasn't checked on this sort of defect, and was no nearer than r²SCAN to other guests' measured barriers. A larger region or more virtual orbitals moved it by up to 0.03 eV in five simple closed-shell hops.", "doubts": ["Some of these results are doubtful; see the notes after them."], "barrier_eV": 2.68, "each_run_with_its_scf_and_rpa": ["42.7 minutes on 32 vCPUs, with 42 GiB", "45.6 minutes on 32 vCPUs, with 42 GiB"], "notes_on_the_results": {"doubts": ["The region's orbitals weren't clearly set apart from the rest in both structures, so the two regions may not be alike."]}}], "warnings_in_those_runs": {"correlation_precision": "With these settings, the correlated method runs partly below double precision."}, "structures": {"about": "r²SCAN's places in the smaller cell, in Å, of the atoms near the change, at the minimum and then at the saddle, where like atoms are paired by nearness. The saddle needn't lie beside the minimum, so the arrows needn't show a single hop, and an atom's periodic image may be nearer to the guest than the place that is shown. A star marks CCSD(T)'s region.", "unit_cell_ang": [[3.078, 0.0, 0.0], [-1.539, 2.665, 0.0], [0.0, 0.0, 10.077]], "supercell_ang": [[0.0, 0.0, 10.077], [0.0, 10.661, 0.0], [-9.233, -5.33, 0.0]], "atoms": ["Mg* 0.00 0.00 0.00 → -0.52 -0.91 2.39", "Si* 0.00 -1.87 1.62 → 0.01 -1.88 0.41", "C* 0.00 -3.58 0.92 → -0.01 -3.63 0.83", "C* 0.00 -1.78 3.46 → 0.04 -1.78 3.97", "C* 1.56 -0.90 0.92 → 1.51 -0.88 0.88", "C* 0.00 -1.76 -1.59 → 0.00 -1.80 -1.50", "C* -1.56 -0.90 0.92 → -1.62 -0.86 0.76", "C* 0.00 1.81 0.92 → -0.01 1.80 0.91", "Si* 0.00 1.96 -1.08 → 0.00 1.79 -0.98", "Si* 1.70 -0.98 -1.08 → 1.65 -0.81 -1.04", "Si* -1.70 -0.98 -1.08 → -1.67 -0.83 -1.10", "C* -1.54 0.89 3.46 → -1.49 0.85 3.42", "Si* 0.00 0.00 4.07 → 0.09 0.06 4.35", "C 1.52 0.88 -1.59 → 1.56 0.93 -1.58", "C -1.52 0.88 -1.59 → -1.57 0.94 -1.61", "Si -1.62 0.94 1.62 → -1.60 1.02 1.46", "Si 0.00 -3.56 -0.97 → -0.01 -3.75 -1.07", "Si 1.62 0.93 1.62 → 1.53 0.91 1.56", "Si -1.55 -2.67 4.07 → -1.52 -2.70 4.18", "C -3.08 -1.78 3.44 → -3.02 -1.78 3.42", "Si -3.10 -1.79 1.56 → -3.11 -1.80 1.52", "C 1.55 0.89 3.46 → 1.54 0.88 3.47", "Si 1.55 -4.45 1.55 → 1.54 -4.44 1.55", "Si -1.55 -4.45 1.55 → -1.56 -4.44 1.55", "Si 1.55 -2.67 4.07 → 1.58 -2.68 4.15", "Si 3.10 -1.79 1.56 → 3.05 -1.79 1.56", "Si -3.09 -0.01 4.07 → -3.07 0.00 4.07"]}, "run_times": ["r²SCAN single point, in the DFT code, 2 runs (97 atoms): 9 s each on 16 vCPUs (AMD EPYC).", "HSE06 single point, in the DFT code, 2 runs (97 atoms): 29 to 30 s each on 16 vCPUs (AMD EPYC).", "RPA+ single point on r²SCAN's orbitals, in the DFT code, 2 runs (97 atoms): 608 to 638 s each on 32 vCPUs (AMD EPYC).", "RPA+ single point on HSE06's orbitals, in the DFT code, 2 runs (97 atoms): 697 to 759 s each on 32 vCPUs (AMD EPYC).", "CCSD(T) within RPA+ single point on HSE06's orbitals, in the DFT code, 2 runs (97 atoms): 2,564 to 2,736 s each on 32 vCPUs (AMD EPYC)."]}